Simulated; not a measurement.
{"formula": "Sc4In3Al", "space_group": "P4/mmm", "property": "Bader charges", "method": {"name": "r²SCAN, with Bader's analysis of the density", "program": "our DFT code", "known_error": "In our tests on over 100 crystals, our DFT code's and VASP's mean charges of an element differed by 0.01 e in the median, and by about 0.3 e at most, in perchlorates, where our DFT code's match a calculation with all the electrons."}, "notes": ["A Bader charge is not an oxidation state: in a salt it's usually smaller, and in an alloy it also counts how the atoms share the space.", "Our own script averages the atoms' charges, and gives any maximum of the density on a bond between two like atoms of a non-metal or metalloid to those atoms.", "Electrons between the atoms, as in an electride, count as an atom's unless the density has a maximum there.", "The remaining notes are on the crystal's structure and ground state.", "r²SCAN can give a metal moments that are too large, or that the real one lacks, and can choose the wrong order."], "caution": "The crystal's structure or ground state is in some doubt; see the notes after the results.", "values": {"mean_charges_e": {"Sc": 1.26, "In": -1.22, "Al": -1.37}, "mean_basin_volumes_Å3": {"Sc": 13.6, "In": 30.1, "Al": 27.5}}, "structure": {"cell": {"a": 3.157, "c": 17.278}, "sites": [["Sc", "2g", 0, 0, 0.128], ["Sc", "2g", 0, 0, 0.3845], ["In", "1c", 0.5, 0.5, 0], ["In", "2h", 0.5, 0.5, 0.2551], ["Al", "1d", 0.5, 0.5, 0.5]], "relaxed_in": "r²SCAN", "starting_structure": "a calculated one from the Alexandria database"}, "ground_state": {"method": "r²SCAN", "program": "our DFT code", "energy_above_hull_meV_per_atom": 6, "magnetic_order": "antiferromagnetic", "kind_of_order_is_decided_in_this_method": false}, "notes_on_the_results": {"notes": ["The remaining notes are on the crystal's structure and ground state.", "The magnetic order is undecided, since the lowest states are too close to rank with confidence."]}, "run_times": {"this_property": ["Our DFT code, r²SCAN single point with Bader charges (8 atoms, 484 k-points, spin-polarised): 80 s on 4 vCPUs (AMD EPYC)."]}}